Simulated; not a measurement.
{"formula": "Bi2CuNbO6", "space_group": "P2_1/c", "property": "refractive index and optical absorption", "method": {"name": "r²SCAN by independent particles, moved to HSE06's gap, without excitons, local fields, phonons or spin–orbit coupling", "program": "dft", "known_error": "In our tests on 54 crystals with direct gaps over 1.2 eV, it missed the refractive index measured below the gap by 3% on average, while Abbe numbers were about a quarter too high, and absorption near the edge was often only half the measured."}, "notes": ["If p, d or f levels of Bi form a band edge, spin–orbit coupling mixes them, which can brighten a weak or forbidden transition, though not one that parity forbids, and can shrink the spread between polarisations.", "The onsets share the error of HSE06's gap. In our tests on 25 oxides of early transition metals to which it gave 2 to 4 eV, HSE06 missed the measured gap, mostly an edge of absorption, by 0.4 eV on average, and was usually too wide.", "Coordinates of k are in the reciprocal axes of the conventional cell.", "The remaining notes are on the crystal's structure and ground state.", "r²SCAN binds monovalent Cu in oxides too weakly against divalent Cu and the metal, by about 0.1 eV for each Cu atom in our test against measurement. So it makes Cu₂O unstable against CuO and Cu, though the real one is stable.", "r²SCAN puts Cu's and Ag's filled d levels too high, so such a compound's gap is typically 0.8 to 1.5 eV too narrow, and can close.", "With spin–orbit coupling a gap in r²SCAN is usually too narrow, so it needn't be nearer the real one than the gap without."], "caution": "Some of these results are doubtful; see the notes after them.", "values": {"refractive_index_at_long_wavelengths": 2.5, "electronic_permittivity": 6.24, "refractive_index_at_589_nm": 2.67, "refractive_index_at_589_nm_by_polarisation": {"at 15° from c": 2.63, "along b": 2.64, "at 44° from a": 2.75}, "birefringence_at_long_wavelengths": 0.097, "birefringence_at_589_nm": 0.115, "abbe_number": null, "onset_of_direct_absorption_at_1_per_μm_eV": 2.78, "onset_above_band_gap_eV": 0.29, "onset_of_direct_absorption_at_10_per_μm_eV": 3.05, "direct_absorption_at_589_nm_per_μm": 0, "efficiency_of_an_ideal_solar_cell_0.5_μm_thick_by_direct_absorption_percent": 6.5}, "structure": {"cell": {"a": 5.682, "b": 4.978, "c": 11.25, "beta": 118.81}, "sites": [["Bi", "4e", 0.2034, 0.0383, 0.7064], ["Cu", "2a", 0, 0, 0], ["Nb", "2d", 0.5, 0, 0.5], ["O", "4e", 0.171, 0.2192, 0.4557], ["O", "4e", 0.2609, 0.7296, 0.847], ["O", "4e", 0.4231, 0.7133, 0.1315]], "relaxed_in": "r²SCAN", "starting_structure": "a calculated one from the Alexandria database"}, "ground_state": {"method": "r²SCAN", "program": "dft", "energy_above_hull_meV_per_atom": 98, "magnetic_order": "none"}, "notes_on_the_results": {"notes": ["Every transition is moved up by 1.04 eV, which makes the least direct gap 2.75 eV, as in HSE06. The band gap in HSE06 is 2.49 eV, and without phonons nothing is absorbed between the two.", "The transition across r²SCAN's least direct gap, at the zone-boundary point k = (0, 0.5, 0.5), is weak: its Kane energy 2|p|²/m is 0.36 eV, as a mean over polarisations. Several states lie at each end, and the Kane energy is summed over those at one end. The first transition at that point whose mean Kane energy is 1 eV or more lies 1.14 eV higher.", "Some polarisation reaches 1 per μm at 2.76 eV, and at 2.88 eV all of them do, a spread of 0.12 eV. The first polarisation lies at 7° from c and the last at 9° from a, 78° apart.", "Up to 10 eV, the mean ε₂, smoothed by 0.1 eV, has peaks of 5.7 at 4.1 eV, 7.6 at 5.1 eV and 8.0 at 6.4 eV.", "The mean index rises by 0.1849 from 656 to 486 nm, for an Abbe number of 9.0, which doesn't count, since with phonons the crystal would absorb some of that light across its indirect gap.", "Sunlight (AM1.5G) offers 6.3 mA/cm² above the band gap of 2.49 eV, of which a film 500 nm thick on a mirror, with no reflection at its front, absorbs 3.3 by direct transitions. With only the radiative loss of a perfect absorber with that gap, a film's efficiency would be 6.5%.", "Spin–orbit coupling, which is left out, narrows the least direct gap by 0.56 eV, and may move the onsets by as much. A solar cell's efficiency could be far from this one."]}, "run_times": {"this_property": ["HSE06 single point with band energies (20 atoms, 64 k-points, bands at 1 k-point): 43 s on 16 vCPUs (AMD EPYC).", "r²SCAN single point with independent-particle optics (20 atoms, 60 k-points, 30-point k-mesh for the optics, 168 bands, k·p interpolation between the k-points): 78 s on 4 vCPUs (AMD EPYC).", "r²SCAN single point with independent-particle optics (20 atoms, 60 k-points, 1 k-point for the optics, 39 empty bands): 30 s on 4 vCPUs (AMD EPYC).", "Together these used 19 vCPU-minutes."]}}